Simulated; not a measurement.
{"formula": "CaZrV2O8", "space_group": "I-4m2", "property": "point defect", "of": {"defect": "Li on Ca's site"}, "method": {"name": "HSE06 supercell at one k-point, with the atoms held where r²SCAN left them after a search in PBEsol, and corrected for its size", "program": "VASP 6.6.1, with our DFT code for the band gap and the permittivities, and pydefect 0.10.1 for the correction", "known_error": "Only two deep acceptors' levels were checked, which were 0.06 and 0.13 eV deeper than measured; it binds localised holes less deeply than our study in r²SCAN, by up to 2 eV in the widest gaps."}, "notes": ["Charges from +3 to −1 were calculated, in a supercell of 72 atoms whose images lie 9.9 Å apart. There, at one mean-value k-point, away from Γ, VASP relaxed 15 defect structures with PBEsol, and then, with r²SCAN, the best at each charge that the defect held. A relaxation stops, often at its first step in the second functional, once it is predicted to gain under 4 meV more in the first or 8 meV in the second, and that gain is counted. One that runs out of steps may have up to 50 meV left. The size correction (after Kumagai and Oba) uses a static permittivity of 13 to 21 by axis.", "Only the nearest neighbours are listed, so longer bonds may be left out.", "In such a compound of V, HSE06's gap may be too wide as well as too narrow, and the levels' depths err with it.", "The remaining notes are on the crystal's structure and ground state.", "In our tests on thirteen oxides of pentavalent V, the gap in r²SCAN was from 13% narrower than the measured one to 30% wider, and more often wider."], "caution": "Some of these results are doubtful; see the notes after them.", "structure": {"cell": {"a": 7.011, "c": 6.143}, "sites": [["Ca", "2a", 0, 0, 0], ["Zr", "2c", 0, 0.5, 0.25], ["V", "2b", 0, 0, 0.5], ["V", "2d", 0, 0.5, 0.75], ["O", "8i", 0.1964, 0, 0.6649], ["O", "8i", 0.3219, 0, 0.0612]], "relaxed_in": "r²SCAN", "starting_structure": "a calculated one from the Materials Project"}, "values": {"host_band_gap_eV": 3.98, "stable_charges": null, "transition_levels": [{"charges": "+2/-1", "above_valence_band_eV": null, "below_conduction_band_eV": null}]}, "ground_state": {"method": "r²SCAN", "program": "our DFT code", "energy_above_hull_meV_per_atom": 0, "magnetic_order": "none"}, "notes_on_the_results": {"notes": ["VASP then ran HSE06 on four of the defect's structures and on the perfect cell, with the atoms held. Those are the states that were stable in r²SCAN or might become so, and the hybrid hasn't tested any other charge. The valence-band top is the perfect cell's highest level, moved by r²SCAN's step from its k-point to the true top, and the gap of 4.0 eV is HSE06's by our DFT code.", "The study in r²SCAN has these doubts. The closed shell at a charge of +1 came out unstable beside a stable open one, from whose structure it wasn't started. So a lower form or spin of it may have been missed, and its energy and levels aren't settled. By this method a hole also traps itself in the perfect crystal, by 0.35 eV, so no more than the rest of its depth binds it to the defect. The hybrid ran only on its structures, so a level beside a charge of +1 isn't settled here either.", "As the Fermi level rises through the gap, the defect's charge seems to go from +2 to −1. (+2/−1) isn't settled, and came out 0.79 eV above the valence-band top and 3.20 eV below the conduction-band bottom. It takes more than one electron at once (negative U), and there the charge +1 lies 0.14 eV higher and 0 lies 0.12 eV higher.", "Counting from the valence-band top, the study from r²SCAN's energies, in the same gap, has (+2/0) at 0.62 eV; (0/−1) at 0.80 eV. That study's energy at a charge of 0 isn't plain r²SCAN's, whose self-interaction tends to spread a carrier. The trapped hole's energy is taken from its orbital, as calculated in the same structure without that carrier. Not all of that study's levels are settled.", "At a charge of −1, it has 8 O at 2.18 to 2.53 Å, where Ca had 8 O at 2.29 to 2.48 Å. At a charge of +2, with one unpaired electron and 87% of the atoms' spin on two O, it has 7 O at 1.85 to 2.53 Å, where Ca had 8 O at 2.29 to 2.48 Å (of which 1 O is now 2.76 Å away), and lies 0.5 Å off the site, and one O atom has moved 1.0 Å towards the defect's site, and two O have formed a bond of 1.35 Å.", "At a charge of +2, HSE06 leaves a force of 1.9 eV/Å, net of any in the perfect cell, on an atom, so that state might gain up to some tenths of an eV by relaxing. With self-interaction taken out, the study in r²SCAN traps a hole 0.80 eV from the valence-band top, at a charge of 0. Methods can differ by half an eV or more on such a carrier, even on one structure."]}, "run_times": {"this_property": ["Our DFT code, r²SCAN single point (12 atoms, 4×4×4 k-mesh): 4 s on 4 vCPUs (AMD EPYC 9R45).", "Our DFT code, HSE06 single point with band energies (12 atoms, 4×4×4 k-mesh, bands at 1 k-point): 28 s on 16 vCPUs (AMD EPYC).", "Our DFT code, r²SCAN single point with band energies (12 atoms, 5×5×5 k-mesh, bands at 4 k-points): 8 s on 4 vCPUs (AMD EPYC).", "Our DFT code, r²SCAN DFPT Γ-point phonons, permittivity and Born charges with their ground state (12 atoms, 5×5×5 k-mesh, further k-points of its own for the field's response): 1.8 min on 4 vCPUs (Intel Xeon Platinum 8488C).", "pydefect, finite-size charge corrections, 26 runs: 2 to 4 s each on 4 vCPUs, summing to 57 s.", "Its runs, timed or not, include those on the perfect crystal, and the semilocal search for the defect's structures."]}}